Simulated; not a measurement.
{"formula": "Y8Ru3Pt2", "space_group": "Cmmm", "property": "plasma frequency and Fermi velocity", "method": {"name": "r²SCAN", "program": "The DFT code and BoltzTraP2 26.3.1", "known_error": "In our tests on 28 metals, its plasma frequencies missed the measured ones by 13% in the median and were mostly too high, most of all in the magnets Fe and FeSn, at 1.7 and 2.6 times the measured."}, "notes": ["BoltzTraP2 interpolated the bands from 5488 irreducible k-points. The sums over the Fermi surface are at 300 K, without spin–orbit coupling. The plasma frequency is Drude's, unscreened. All electrons are taken to have one mean free path λ, which isn't calculated. Correlations that make electrons heavier are left out."], "values": {"plasma_frequency_eV": 2.85, "rms_fermi_velocity_1e5_m_per_s": 3.81, "resistivity_times_mean_free_path_1e-16_ohm_m2": 24.8, "lowest_plasma_frequency_eV": 2.52, "highest_plasma_frequency_eV": 3.23, "resistivity_times_mean_free_path_along_best_axis_1e-16_ohm_m2": 21.1, "resistivity_times_mean_free_path_along_worst_axis_1e-16_ohm_m2": 28.8}, "structure": {"cell": {"a": 9.641, "b": 13.674, "c": 4.823}, "sites": [["Y", "4i", 0, 0.1193, 0], ["Y", "4i", 0, 0.3785, 0], ["Y", "8q", 0.2499, 0.1197, 0.5], ["Ru", "2c", 0.5, 0, 0.5], ["Ru", "4g", 0.2512, 0, 0], ["Pt", "4j", 0, 0.2504, 0.5]], "relaxed_in": "r²SCAN", "starting_structure": "a calculated one from the Alexandria database"}, "ground_state": {"method": "r²SCAN", "program": "dft", "energy_above_hull_meV_per_atom": 23, "magnetic_order": "none"}, "notes_on_the_results": {"notes": ["The plasma frequency is 3.23 eV along b, 2.75 along c and 2.52 along a, with a root mean square of 2.85. On their own k-mesh, these sums have 0.52 states per eV and atom at the Fermi level.", "The resistivity times λ is 21.1 × 10⁻¹⁶ Ω m² along b, 25.7 along c and 28.8 along a, with a harmonic mean of 24.8."]}, "run_times": {"this_property": ["r²SCAN single point with band energies, 17 runs (13 atoms, 128 k-points): from 10 s (bands at 48 k-points) to 62 s (bands at 1,000 k-points) on 16 vCPUs (AMD EPYC), summing to 9.9 min.", "BoltzTraP2, band interpolation and Boltzmann transport, 5 runs (13 atoms, 9 bands): from 2 s (48 irreducible k-points) to 27 s (2,000 irreducible k-points) on 4 vCPUs (AMD EPYC), summing to 40 s.", "BoltzTraP2, band interpolation and Boltzmann transport (13 atoms, 9 bands, 5,488 irreducible k-points): 3.0 min on 32 vCPUs (AMD EPYC).", "Together these used 4.3 vCPU-hours."]}}